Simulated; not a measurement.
{"series": "CHCHCH* → C2H2* + CH* on NiSi₂(111)", "what_changes": "the layer that covers the face", "about": "These values are gathered from the members' own records, and the series may have further members that aren't given here. A pair of members is compared in the methods that have both. The methods disagree on it if two put it in opposite orders, each by more than any stated margin, and it's otherwise too close to tell if one is within that margin. Signs are counted likewise. A percentage is null where the mean size is within the margin. Agreement between methods doesn't show that they're right.", "quantities": [{"quantity": "the top above the reactants, in eV", "methods_and_checks": ["Plane-wave PAW DFT. rev-vdW-DF2 made the structures and vibrations, from starts that learned potentials proposed, and r²SCAN+rVV10, optB88-vdW and RPBE are single points on those structures. optB88-vdW is close kin to rev-vdW-DF2, so their agreement shows little. RPBE has no dispersion, so it binds large fragments too weakly, to the slab and to each other. A star marks what is adsorbed. Energies are electronic, with no zero-point energy unless they say so. PET-MAD ran with D3 dispersion. A covered cell keeps its whole layer, and no barrier to getting through that is counted. Against 15 barriers of small molecules on Ru, Rh, Ir and NiAl, derived from measurements (three are those of functionals that match molecular beams, one of them RPBE), the mean absolute error was 0.41 eV (46% of the mean size) in rev-vdW-DF2, 0.50 (55%) in r²SCAN+rVV10, 0.35 (39%) in optB88-vdW and 0.16 (18%) in RPBE. On average rev-vdW-DF2 put the 7 from the gas 0.56 eV (77%) too low, the 5 splittings on the surface 0.29 eV (31%) too low and the 3 recombinations 0.28 eV (22%) too high. In rev-vdW-DF2, 29 differences between them of over 0.2 eV (0.87 on average) were 58% off, and 86% had the right sign. So rev-vdW-DF2 missed our pass mark (0.2 eV and 25%, with differences under 50% off and 85% right in sign). RPBE met it. Trends between faces are barely tested. No measured case had a halogen, a precursor or a large ligand, or was on Mo or a silicide. That check is of clean faces. Among spectators only two values were checked, water's binding among O on Ru and CO's barrier to burning among O on Rh (with 0.44 of a layer, against the measured 0.5), and the mean absolute error was 0.18 eV (20% of the mean size) in rev-vdW-DF2, 0.33 (37%) in r²SCAN+rVV10, 0.18 (21%) in optB88-vdW and 0.27 (30%) in RPBE. These are too few for a pass."], "members": [{"member": "none", "rev-vdW-DF2": 2.45, "r²SCAN+rVV10": 2.66, "optB88-vdW": 2.44, "RPBE": 2.52}, {"member": "Si*, 18 in the cell, or 15.6 a nm²", "note": "On the lowest proposed path DFT couldn't converge this step's saddle, so the barrier is only an estimate, which may be too high or too low. Its own record lists doubts. ", "rev-vdW-DF2": 2.43, "r²SCAN+rVV10": 2.63, "optB88-vdW": 2.46, "RPBE": 2.54}], "agreement": {"margin": 0.05, "all methods but RPBE": {"on_each_member's_sign": {"agree": 2, "disagree": 0}, "on_each_pair's_order": {"agree": 0, "disagree": 0, "too_close_to_tell": 1}}, "all methods": {"on_each_member's_sign": {"agree": 2, "disagree": 0}, "on_each_pair's_order": {"agree": 0, "disagree": 0, "too_close_to_tell": 1}}, "r²SCAN+rVV10 against rev-vdW-DF2": {"on_each_member's_sign": {"agree": 2, "disagree": 0}, "on_each_pair's_order": {"agree": 0, "disagree": 0, "too_close_to_tell": 1}, "mean_difference": 0.205, "mean_absolute_difference_as_percent_of_the_mean_size": 8.4, "mean_absolute_difference_in_changes_between_members_as_percent_of_their_mean_size": null}, "optB88-vdW against rev-vdW-DF2": {"on_each_member's_sign": {"agree": 2, "disagree": 0}, "on_each_pair's_order": {"agree": 0, "disagree": 0, "too_close_to_tell": 1}, "mean_difference": 0.01, "mean_absolute_difference_as_percent_of_the_mean_size": 0.8, "mean_absolute_difference_in_changes_between_members_as_percent_of_their_mean_size": null}, "RPBE against rev-vdW-DF2": {"on_each_member's_sign": {"agree": 2, "disagree": 0}, "on_each_pair's_order": {"agree": 0, "disagree": 0, "too_close_to_tell": 1}, "mean_difference": 0.09, "mean_absolute_difference_as_percent_of_the_mean_size": 3.7, "mean_absolute_difference_in_changes_between_members_as_percent_of_their_mean_size": null}}}]}